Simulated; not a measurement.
{"formula": "Zr3Zn5", "space_group": "Amm2", "property": "optical response and colour of a metal", "method": {"name": "r²SCAN", "program": "dft", "known_error": "In our tests on 21 metals, its reflectance near 633 nm missed the measured one by 4 percentage points in the median, but by 19 to 28 in copper, TiN and AuAl₂, and in an earlier test by 38 in VN."}, "notes": ["The spectrum is that of independent particles, without local fields or spin–orbit coupling. The free electrons' damping isn't calculated, but taken as 0.1 eV. The transitions between bands are smeared by 0.1 eV, and their lifetimes, which would smooth peaks and dips, are left out.", "A reflectance is a flat surface's at normal incidence, and the colour is that of its mirror reflection in daylight. They and ε are means over polarisations. The film is free-standing and has that mean ε, and the sunlight is AM1.5G. The sphere is far smaller than the wavelength, and a value for a range is a mean over photon energy.", "The lowest plasmon is taken as the first energy at which ε₁ rises through zero with an ε₂ under 2, or under 5 if that zero is sharp. The strongest peak of energy loss can lie far higher. Over 8 eV ε₁ often grazes zero, so the plasmon can be many eV wide, and another zero could have counted. Its energy hasn't been tested against measurement."], "values": {"unscreened_plasma_energy_of_free_electrons_eV": 3.18, "least_unscreened_plasma_energy_over_polarisations_eV": 2.85, "polarisation_of_plasmon_and_onset": "along c", "lowest_plasmon_eV": 14.56, "interband_onset_eV": null, "reflectance_percent": {"450 nm": 51, "550 nm": 52, "633 nm": 56, "650 nm": 57}, "permittivity_at_633_nm": {"ε1": -1.3, "ε2": 23}, "interband_ε2": {"0.5 eV": 34, "0.75 eV": 39, "1 eV": 45, "1.25 eV": 39, "1.5 eV": 29, "2 eV": 22, "3 eV": 17, "5 eV": 7.9}, "plasmonic_quality_−ε1/ε2_at_633_nm": 0.05, "colour_CIELAB": {"L*": 78, "a*": 2, "b*": 2, "C*": 3}, "sunlight_absorbed_by_an_opaque_piece_percent": 42, "daylight_through_a_10_nm_film_percent": 23, "width_of_hyperbolic_range_eV": 0.0, "absorption_of_a_small_sphere_in_water_um2_per_um3": {"400 to 700 nm": 14, "700 to 1350 nm": 4.3}, "mean_interband_ε2_from_800_to_2500_nm": 38}, "structure": {"cell": {"a": 4.309, "b": 11.18, "c": 5.805}, "sites": [["Zr", "2a", 0, 0, 0], ["Zr", "4e", 0.5, 0.1393, 0.2929], ["Zn", "2a", 0, 0, 0.4926], ["Zn", "4d", 0, 0.2299, 0.5929], ["Zn", "4e", 0.5, 0.1138, 0.7708]], "relaxed_in": "r²SCAN", "starting_structure": "a calculated one from the Alexandria database"}, "ground_state": {"method": "r²SCAN", "program": "dft", "energy_above_hull_meV_per_atom": 116, "magnetic_order": "none"}, "notes_on_the_results": {"notes": ["The free electrons' plasma energy is 3.18 eV (3.0 along a, 2.8 along b and 3.6 along c). The plasmon is given for light polarised along c, where the crystal conducts best. That polarisation's ε₁ first rises through zero at 0.61 eV, but with an ε₂ of 32 that is too damped to count as a plasmon. The lowest zero that is sharp, or has little loss, is the plasmon at 14.56 eV.", "Up to 8 eV, the mean ε₂ of the transitions between bands has a local peak of 46 at 1.1 eV. For light polarised along c, the ε₂ of the transitions between bands is already over 1 at 0.3 eV, the lowest energy that is looked at, so no onset is given. A clear window, in which it stays under 1 just above the plasmon, is looked for only where the plasmon lies under 5 eV.", "At 633 nm, by axis, ε is 2.8 + 18i along a, −4.1 + 27i along b and −2.5 + 25i along c. Depending on the polarisation, it reflects 49% along a, 61% along b and 59% along c, a contrast of 12 points.", "The absorption of a small sphere of it in water has no strong, clear peak between 0.5 and 5 eV, but rises to 67 μm² per μm³ by 5 eV. The sphere's plasmon needs ε₁ near −3.5 and a small ε₂.", "From 1.72 eV to 3.11 eV, ε₁ is negative for one polarisation and positive for another, and that is the widest of several such stretches. But to count as hyperbolic it has to be larger in size than ε₂ in both, and no such range is 0.05 eV wide. Within that stretch it comes nearest at 2.18 eV, where ε is 3.7 + 15i along a, −5.2 + 21i along b and −2.4 + 20i along c.", "The remaining notes are on the crystal's structure and ground state.", "Another structure of this formula, one from Alexandria in space group Cmcm, lies 71 meV per atom below the crystal."]}, "run_times": {"this_property": ["r²SCAN single point with independent-particle optics (8 atoms, 432 k-points, 216-point k-mesh for the optics, 106 bands, k·p interpolation between the k-points): 1.7 min on 4 vCPUs (Intel Xeon)."]}}